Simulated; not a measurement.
{"formula": "Cu2CdSnTe3Se", "space_group": "Cm", "property": "surface energy and band edges", "of": {"face": "(1 1 0)", "terminations": ["Cd, with Te at 0.52 Å beneath it as cut", "Te, with Cu at 0.83 Å and Te at 1.53 Å beneath it as cut"]}, "method": {"name": "r²SCAN+rVV10 on a slab", "program": "dft"}, "notes": ["The cut breaks 4.8 Cd–Te (2.81 to 2.83 Å) and 4.8 Cu–Te (2.56 to 2.58 Å) bonds per nm², for the two new faces together.", "The slab's two sides differ, so its energy and stress are their means, and any pair of numbers is in the order of the terminations.", "The slab is bare and stoichiometric. A learned potential (PET-OMat) chose its cut.", "The values leave out spin–orbit coupling.", "The remaining notes are on the crystal's structure and ground state.", "r²SCAN+rVV10 puts Cu's and Ag's filled d levels too high, so such a compound's gap is typically 0.6 to 1.1 eV too narrow, and can close.", "With spin–orbit coupling a gap in r²SCAN+rVV10 is usually too narrow, so it needn't be nearer the real one than the gap without."], "caution": "Some of these results are doubtful; see the notes after them.", "structure": {"cell": {"a": 8.645, "b": 8.661, "c": 7.406, "beta": 125.35}, "sites": [["Cu", "4b", 0, 0.2374, 0], ["Cd", "2a", 0.4826, 0, 0.478], ["Sn", "2a", 0.0055, 0, 0.483], ["Te", "2a", 0.6099, 0, 0.2022], ["Te", "4b", 0.1379, 0.2489, 0.7732], ["Se", "2a", 0.1045, 0, 0.2104]], "relaxed_in": "r²SCAN+rVV10", "starting_structure": "a calculated one from the Open Quantum Materials Database", "slab": {"atoms": 32, "thickness_A": 21.9, "surface_cell": {"a": 6.12, "b": 7.41, "gamma": 114.1}}}, "values": {"mean_surface_energy_J_per_m2": null, "ionisation_energy_eV": null, "electron_affinity_eV": null}, "ground_state": {"method": "r²SCAN+rVV10", "program": "dft", "energy_above_hull_meV_per_atom": 25, "magnetic_order": "none"}, "notes_on_the_results": {"notes": ["As cut, the slab seems to have an electric field inside, from a polar cut or from charge that passes between its sides, and it wasn't relaxed. Another termination of this face needn't have one. Such a field tilts a slab's levels, and makes its energy depend on its thickness. So its figures are unreliable, and none is given as a value."], "on_the_method": {"known_error": "None applies, since it gives no value."}}, "run_times": {"this_property": ["The learned potential PET-OMat, first guess at the structure, which DFT may not use (8 atoms): 9 s on 4 vCPUs (Intel Xeon).", "The learned potential PET-OMat, screening and relaxations of candidate slabs, 3 runs (at most 128 atoms): from 44 s (1 face) to 3.0 min (13 faces) on 16 vCPUs, summing to 5.6 min.", "r²SCAN+rVV10 single point, 21 runs: from 27 s (24 atoms, 9 k-points, cell with vacuum) to 9.2 min (64 atoms, 40 k-points, cell with vacuum) on 16 vCPUs, summing to 45 min.", "r²SCAN+rVV10 single point, 4 runs: from 30 s (8 atoms, 150 k-points) to 2.2 min (32 atoms, 25 k-points, cell with vacuum) on 4 vCPUs, summing to 3.8 min.", "r²SCAN+rVV10 relaxation in a fixed cell (24 atoms, 16 k-points, cell with vacuum, 5 steps): 6 s on one H100 GPU.", "r²SCAN+rVV10 relaxation in a fixed cell, 6 runs (cell with vacuum): from 56 s (24 atoms, 9 k-points, 6 steps) to 2.9 min (40 atoms, 25 k-points, 5 steps) on 16 vCPUs (AMD EPYC), summing to 11 min.", "r²SCAN+rVV10 single point with band energies, 2 runs (cell with vacuum): 59 s (32 atoms, 25 k-points, bands at 20 k-points) and 5.1 min (64 atoms, 12 k-points, bands at 17 k-points) on 16 vCPUs (AMD EPYC).", "r²SCAN+rVV10 single point with band energies (8 atoms, 75 k-points, bands at 1 k-point): 10 s on 4 vCPUs (Intel Xeon 6975P-C).", "HSE06 single point with band energies, 2 runs (8 atoms, 75 k-points): 32 s (bands at 5 k-points) and 64 s (bands at 4 k-points) on 16 vCPUs.", "HSE06 single point, 3 runs: from 2.7 min (8 atoms, 75 k-points) to 17 min (24 atoms, 9 k-points, cell with vacuum) on 16 vCPUs (AMD EPYC), summing to 32 min.", "HSE06 single point (48 atoms, 6 k-points, cell with vacuum): 56 min on 32 vCPUs (AMD EPYC).", "Together these used 57 vCPU-hours and 6 s of an H100.", "These runs were for 5 cuts of its faces together."]}}